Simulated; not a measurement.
{"formula": "PtN2", "space_group": "Pa-3", "property": "quasiparticle band gap", "method": {"name": "G₀W₀ from r²SCAN, without phonons or spin–orbit coupling, but for the values that name the coupling", "program": "dft", "known_error": "In our tests on nine compounds of Fe, Co, Ni, Ru or Pt without moments, whose gaps are under 3 eV, G₀W₀ from r²SCAN missed the measured gap by 0.25 eV on average, and was usually too wide."}, "notes": ["For the gap with spin–orbit coupling, each band edge is moved as the coupling moves it in r²SCAN.", "The DFT code gives the quasiparticle levels, and our own scripts extrapolate them in plane waves and k-points and interpolate them onto a denser mesh of k-points.", "Coordinates of k are in the reciprocal axes of the conventional cell."], "caution": "Some of these results are doubtful; see the notes after them.", "structure": {"cell": {"a": 4.82}, "sites": [["Pt", "4a", 0, 0, 0], ["N", "8c", 0.4151, 0.4151, 0.4151]], "relaxed_in": "r²SCAN", "starting_structure": "a calculated one from the Open Quantum Materials Database"}, "values": {"band_gap_eV": 2.23, "gap_type": "indirect", "valence_top_at": "M", "conduction_bottom_at": "R", "least_direct_gap_eV": 2.57, "least_direct_gap_at": "M", "numerical_error_eV": 0.1, "quasiparticle_weight_at_valence_top": 0.78, "quasiparticle_weight_at_conduction_bottom": 0.77, "gap_between_the_same_states_in_r²SCAN_eV": 1.68, "gap_between_the_same_states_with_bare_exchange_eV": 7.9, "band_gap_with_spin_orbit_eV": 2.19, "least_direct_gap_with_spin_orbit_eV": 2.56}, "ground_state": {"method": "r²SCAN", "program": "dft", "energy_above_hull_meV_per_atom": 359, "band_gap_eV": 1.66, "band_gap_with_spin_orbit_eV": 1.64, "magnetic_order": "none"}, "notes_on_the_results": {"notes": ["In r²SCAN the conduction-band bottom is at a point near k = (0.39, 0.39, 0.39), where G₀W₀'s band is too near its own bottom to tell which is lower.", "On 64 k-points, with the screening and the empty bands cut off at 100 eV, G₀W₀'s gap is an unconverged 2.27 eV. Extrapolating the mesh, from 16 and 64 points, changes that by +0.03 eV. Extrapolating the basis, by runs with harder PAW files and cutoffs of up to 400 eV on a coarser mesh, and by a remainder that is fitted to higher cutoffs in small cells, changes it by −0.06 eV. The numerical error is about ±0.10 eV, mostly from carrying the basis's effect from the coarser mesh to the edge states.", "The remaining notes are on the crystal's structure and ground state.", "Learned potentials relaxed some other structures of this formula and put them higher, and DFT didn't calculate them, so one may still be lower."]}, "run_times": {"this_property": ["G₀W₀@r²SCAN quasiparticle energies with their ground state, 6 runs (12 atoms): from 3 s (4 k-points, 310 bands, 100 eV screening cutoff) to 43 s (4 k-points, 2,091 bands, 400 eV screening cutoff) on 4 vCPUs (AMD EPYC), summing to 1.8 min.", "r²SCAN single point with band energies, 2 runs (12 atoms, 5×5×5 k-mesh): 3 s (bands at 6 k-points) and 7 s (bands at 2 k-points) on 4 vCPUs (Intel Xeon).", "r²SCAN+SOC single point with band energies (12 atoms, 5×5×5 k-mesh, with a search for the band edges over many further k-points): 7 s on 16 vCPUs (Intel Xeon).", "Together these used 9.5 vCPU-minutes."]}}